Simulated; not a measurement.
{"formula": "Ni3Te4", "space_group": "R-3m", "property": "relaxed structure and formation energy", "method": {"name": "r²SCAN+rVV10", "program": "dft", "known_error": "On layered crystals in our tests, it missed measured formation enthalpies by 0.08 eV per atom and volumes by 1.9% on average. Its competing phases and elements may have used any of our builds. Put on one zero, their energies agreed within 0.13 meV per atom in nine of ten, but about one magnetic run in fifty ended in another state."}, "notes": ["A learned potential took the relaxation's first steps, and DFT finished it. No distortion of lower symmetry was looked for, except any that an order of spins or orbitals brings, so the crystal may be unstable against one.", "The values with spin–orbit coupling rest on a further run, with no atom moved. All the others leave it out.", "The hull is built from a list of measured and predicted phases of these elements, in the same method. Most of those were relaxed by a learned potential and then loosely by DFT, which in a few left the potential's cell as it was.", "In our tests the cohesive energies of 22 transition metals missed by 0.4 eV per atom on average, and a compound carries its elements' errors in proportion.", "The states at the Fermi level are averaged over about 0.1 eV.", "A label such as Ni1 counts that element's sites, in the structure's order.", "The formation energy is relative to ferromagnetic fcc Ni and trigonal Te."], "structure": {"cell": {"a": 3.826, "c": 34.629}, "sites": [["Ni", "3a", 0, 0, 0], ["Ni", "6c", 0, 0, 0.1511], ["Te", "6c", 0, 0, 0.2958], ["Te", "6c", 0, 0, 0.4513]], "relaxed_in": "r²SCAN+rVV10", "before_relaxation": {"source": "a guess, made by putting other elements into another crystal's structure, and relaxing or resizing it with learned potentials", "space_group": "R-3m", "cell": {"a": 3.853, "c": 35.074}, "sites": [["Ni", "3a", 0, 0, 0], ["Ni", "6c", 0, 0, 0.1515], ["Te", "6c", 0, 0, 0.2964], ["Te", "6c", 0, 0, 0.4526]]}}, "values": {"formation_energy_eV_per_atom": -0.187, "energy_above_hull_meV_per_atom": 43, "cohesive_energy_eV_per_atom": 3.72, "band_gap_eV": 0.0, "states_at_fermi_level_per_eV_per_atom": 0.48, "unenhanced_sommerfeld_coefficient_mJ_per_K2_per_mol_of_atoms": 1.13, "density_g_per_cm3": 7.79, "volume_Å3_per_atom": 20.9, "magnetic_order": "none", "formation_energy_with_spin_orbit_eV_per_atom": -0.184, "band_gap_with_spin_orbit_eV": 0.0, "states_at_fermi_level_with_spin_orbit_per_eV_per_atom": 0.5, "dimensions_of_bonding": 2, "is_polar": false, "nearest_neighbours_Å": {"Ni–Ni": 2.46, "Ni–Te": 2.49}, "neighbours": {"Ni1": "6 Te at 2.56 Å [NiTe₆ octahedron, angles 83 to 97°]", "Ni2": "3 Ni at 2.46 Å and 3 Te at 2.49 Å [3 more Te at 3.14 Å]", "Te1": "3 Ni at 2.56 Å", "Te2": "3 Ni at 2.49 Å"}, "lowest_mixture_of_other_formulas": [{"formula": "NiTe", "space_group": "R3m", "share_of_atoms": 0.571, "formation_energy_eV_per_atom": -0.208, "structure_is_by_analogy": true}, {"formula": "NiTe2", "space_group": "P-3m1", "share_of_atoms": 0.429, "formation_energy_eV_per_atom": -0.245, "structure_is_from": "the Materials Project"}], "energy_above_that_mixture_meV_per_atom": 37}, "notes_on_the_results": {"notes": ["Through its 6 Te, Ni1 shares edges with 6 Ni. Through its 3 Te, Ni2 shares corners with 6 Ni (Ni–Te–Ni 100°).", "The strongest bonds, judged by their lengths, form layers, and the shortest contact between those is Te–Te at 3.55 Å.", "The crystal lies 43 meV per atom above another structure of this formula, one built by analogy with a form of Ni₃Se₄, in space group Fd-3m. That structure has a formation energy of −0.230 eV per atom and 21.3 Å³ per atom, and is listed with 14 atoms in its primitive cell. On its own mesh of k-points, that structure's gap is zero in r²SCAN+rVV10 (a full calculation may find another magnetic order, and a gap that differs by about 1 eV).", "The relaxed crystal is itself among the listed phases, one built by analogy with a form of Pt₃Te₄.", "No lower state came from starting with parallel or opposed spins."]}, "run_times": {"relaxation_and_ground_state": ["The learned potential PET-OMat, first guess at the structure, which DFT may not use (7 atoms): 9 s on 4 vCPUs (Intel Xeon).", "r²SCAN+rVV10 single point, 8 runs (7 atoms): from 8 s (300 k-points, light settings) to 21 s (256 k-points, spin-polarised, light settings) on 4 vCPUs (Intel Xeon), summing to 1.7 min.", "r²SCAN+rVV10 single point, 3 runs (14 atoms, spin-polarised, light settings): from 8 s (169 k-points) to 30 s (196 k-points) on 16 vCPUs (Intel Xeon), summing to 63 s.", "r²SCAN+rVV10 relaxation, 2 runs (7 atoms): 9 s (338 k-points, 6 steps) and 18 s (784 k-points, 5 steps) on 16 vCPUs (Intel Xeon).", "r²SCAN+rVV10 single point with band energies (7 atoms, 432 k-points, bands at 160 k-points): 8 s on 16 vCPUs (Intel Xeon).", "r²SCAN+rVV10 single point with density of states (7 atoms, 128 k-points, 1,024-point k-mesh for the density of states): 17 s on 4 vCPUs (Intel Xeon).", "r²SCAN+rVV10+SOC single point with density of states (7 atoms, 128 k-points, 1,024-point k-mesh for the density of states): 22 s on 16 vCPUs (Intel Xeon).", "Together these used 41 vCPU-minutes."]}}